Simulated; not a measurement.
{"formula": "SiP2", "space_group": "Pnma", "property": "electronic permittivity and Born charges", "method": {"name": "HSE06 perturbation theory, with the ions held, on the structure from r²SCAN+rVV10", "program": "dft", "known_error": "In our tests of HSE06 on 19 crystals without moments, the electronic permittivity was typically 2% from the measured one, and at worst 35% too low."}, "notes": ["Those differ slightly, which adds to the error of any difference between the runs, and can by itself fail a check.", "The indices and the reflectance, at normal incidence, hold well below the gap and above the vibrations, and the polarisability is by Clausius and Mossotti's relation. A single permittivity is a mean over directions, and the single index and the reflectance follow from the mean electronic permittivity. The principal indices are listed lowest first, and the birefringence is their spread.", "Tensors have x along a and y in the plane of a and b, and a Born tensor is that of the atom at its site's listed position, with a row for each direction of the field. An element's sites are numbered in the structure's order.", "The structure's stability wasn't tested in HSE06.", "The remaining notes are on the crystal's structure and ground state.", "The gap in r²SCAN+rVV10 is typically 20 to 30% too narrow, by our tests."], "caution": "Some of these results are doubtful; see the notes after them.", "values": {"electronic_permittivity": 8.1, "refractive_index": 2.85, "principal_refractive_indices": [2.557, 2.855, 3.099], "birefringence": 0.542, "reflectance_below_the_gap": 0.23, "electronic_polarisability_Å3_per_formula_unit": 10.4, "electronic_permittivity_tensor": [[8.15, 0, 0], [0, 9.6, 0], [0, 0, 6.54]], "born_charges_e": [{"site": "Si1", "mean": 1.46, "tensor": [[1.9, 0, 0.9], [0, 1.92, 0], [0.19, 0, 0.57]]}, {"site": "Si2", "mean": 1.55, "tensor": [[1.72, 0, -1.15], [0, 1.79, 0], [-0.57, 0, 1.15]]}, {"site": "P1", "mean": -1.26, "tensor": [[-1.66, 0, 0.17], [0, -1.68, 0], [0.29, 0, -0.42]]}, {"site": "P2", "mean": -0.4, "tensor": [[-0.21, 0, 0.01], [0, -0.28, 0], [0.02, 0, -0.71]]}, {"site": "P3", "mean": -1.18, "tensor": [[-1.21, 0, -0.73], [0, -1.65, 0], [-0.36, 0, -0.69]]}, {"site": "P4", "mean": -0.18, "tensor": [[-0.53, 0, -0.36], [0, -0.11, 0], [-0.04, 0, 0.11]]}]}, "structure": {"cell": {"a": 10.166, "b": 3.435, "c": 14.132}, "sites": [["Si", "4c", 0.1234, 0.25, 0.1557], ["Si", "4c", 0.1603, 0.25, 0.7692], ["P", "4c", 0.0062, 0.25, 0.884], ["P", "4c", 0.0903, 0.25, 0.6125], ["P", "4c", 0.2051, 0.25, 0.3041], ["P", "4c", 0.2935, 0.25, 0.0514]], "relaxed_in": "r²SCAN+rVV10", "starting_structure": "a calculated one from the Materials Cloud three-dimensional crystals database, as copied in the data set Massive Atomic Diversity"}, "ground_state": {"method": "r²SCAN+rVV10", "program": "dft", "energy_above_hull_meV_per_atom": 18, "magnetic_order": "none"}, "notes_on_the_results": {"notes": ["The field's k-mesh was a little too coarse. So HSE06's response is corrected by two thirds of the change that r²SCAN shows from that mesh to a converged one, since HSE06's electronic permittivity changed by about that share in our tests. Uncorrected, the mean electronic permittivity is 7.98.", "Light that passes straight through the layers has indices of 2.855 and 3.099, which differ by 0.244.", "The remaining notes are on the crystal's structure and ground state.", "The crystal lies 18 meV per atom above another structure of this formula, a measured one (COD 8104412) in space group Pa-3, whose strongest bonds, judged by their lengths, form a three-dimensional network."]}, "run_times": {"this_property": ["HSE06 single point (24 atoms, 8 k-points): 43 s on 16 vCPUs (Intel Xeon).", "HSE06 DFPT permittivity and Born charges with their ground state (24 atoms, 8 k-points): 14 min on 16 vCPUs (Intel Xeon).", "HSE06 DFPT permittivity and Born charges with their ground state (24 atoms, 32 k-points): 26 min on 32 vCPUs (Intel Xeon).", "r²SCAN DFPT permittivity and Born charges with their ground state, 2 runs (24 atoms): 23 s (8 k-points) and 3.3 min (32 k-points) on 16 vCPUs.", "r²SCAN DFPT permittivity and Born charges with their ground state (24 atoms, 32 k-points, further k-points of its own for the field's response): 90 s on 16 vCPUs (AMD EPYC).", "Together these used 19 vCPU-hours."]}}